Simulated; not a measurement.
{"formula": "Cs2YGaCl6", "space_group": "P2_1/c", "property": "orbital make-up of the electronic states", "method": {"name": "r²SCAN+rVV10, with Löwdin's projections of the states", "program": "our DFT code", "known_error": "In our tests on 61 crystals, our DFT code and VASP agreed within 0.05 eV on a centre and 1 point on a share nine times in ten, but another choice of orbitals often changes a share by 10 to 60% of itself, and typically moves a centre by 0.1 eV, or by 0.3 for an early metal's d and 0.7 for a metal's p."}, "notes": ["Our DFT code projects the states on free atoms' orbitals, made orthogonal by Löwdin's method, and our own script averages over energy, so counts and shares are approximate.", "A shell's centre is the mean energy of the middle 80% of its filled states, over all its element's atoms, and its marks are the means around their 10% and 90% points. Its count includes its share of the bonds, so a formally empty shell has one too.", "Energies are from the valence-band top, and states are counted down to −17 eV. A shell may have gaps between its marks, so its centre is a mean and needn't be a level. Weight in a distant band can pull a mark far out, and the centre too.", "The shares of the highest filled and the lowest empty state are means over any states that are degenerate with them. Those within 0.3 eV can differ, since a flatter band nearby can outweigh that state.", "The rest of the states lies in shells that aren't named, such as most elements' outer s, or in no orbital, as between the atoms. Most metals' empty p shells aren't projected on, so their neighbours' counts and shares take in part of that weight.", "The empty d shell of Cs isn't projected on, so the other atoms' shares take in part of that weight.", "The d shell of Y is wide enough to take in part of the neighbours' states, so its weight in the filled states can be too high.", "These states are calculated without spin–orbit coupling, which would split Cs 5p.", "The remaining notes are on the crystal's structure and ground state.", "The gap of a halide in r²SCAN+rVV10 is typically 25 to 35% too narrow, by our tests."], "values": {"filled_shells": {"Cs 5p": {"electrons_per_atom": 6.0, "centre_eV": -7.39, "lower_mark_eV": -7.4, "upper_mark_eV": -7.3}, "Y 4d": {"electrons_per_atom": 1.7, "centre_eV": null, "lower_mark_eV": null, "upper_mark_eV": -2.3}, "Ga 4s": {"electrons_per_atom": 1.9, "centre_eV": -2.46, "lower_mark_eV": -5.1, "upper_mark_eV": -0.2}, "Ga 4p": {"electrons_per_atom": 0.9, "centre_eV": null, "lower_mark_eV": null, "upper_mark_eV": -2.6}, "Cl 3p": {"electrons_per_atom": 5.5, "centre_eV": -2.55, "lower_mark_eV": -3.7, "upper_mark_eV": -1.8}}, "shares_within_0.3_eV_of_the_valence_band_top_percent": {"Ga 4s": 49, "Cl 3p": 43, "Y 4d": 3, "the rest": 5}, "shares_within_0.3_eV_of_the_conduction_band_bottom_percent": {"Y 4d": 60, "Ga 4p": 21, "Cl 3p": 6, "the rest": 12}, "shares_of_the_highest_filled_state_percent": {"Ga 4s": 49, "Cl 3p": 48, "the rest": 3}, "shares_of_the_lowest_empty_state_percent": {"Y 4d": 53, "Ga 4p": 32, "Cl 3p": 3, "the rest": 11}}, "structure": {"cell": {"a": 7.736, "b": 7.664, "c": 13.377, "beta": 124.92}, "sites": [["Cs", "4e", 0.2564, 0.0299, 0.7511], ["Y", "2a", 0, 0, 0], ["Ga", "2d", 0.5, 0, 0.5], ["Cl", "4e", 0.1902, -0.0031, 0.2375], ["Cl", "4e", 0.221, 0.7256, 0.0198], ["Cl", "4e", 0.2963, 0.2043, 0.0266]], "relaxed_in": "r²SCAN+rVV10", "starting_structure": "a calculated one from the Alexandria database"}, "ground_state": {"method": "r²SCAN+rVV10", "program": "our DFT code", "energy_above_hull_meV_per_atom": 62, "magnetic_order": "none"}, "notes_on_the_results": {"notes": ["Part of Y 4d lies far down, among the s bands, which pull its lower mark down to −14.8 eV, and can pull its centre too, which comes out at −4.65 eV, so neither is given as a value.", "Part of Ga 4p lies far down, among the s bands, which pull its lower mark down to −14.7 eV, and can pull its centre too, which comes out at −5.71 eV, so neither is given as a value.", "The highest energy at which Cs 5p holds most of the states is −7.30 eV, and the next band begins 2.00 eV above that."]}, "run_times": {"this_property": ["Our DFT code, r²SCAN+rVV10 single point with density of states (20 atoms, 48 k-points, 280-point k-mesh for the density of states): 1.8 min on 16 vCPUs (Intel Xeon)."]}}